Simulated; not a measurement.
{"formula": "WMo", "space_group": "Imma", "property": "optical response and colour of a metal", "method": {"name": "r²SCAN", "program": "dft", "known_error": "In our tests on 21 metals, its reflectance near 633 nm missed the measured one by 4 percentage points in the median, but by 19 to 28 in copper, TiN and AuAl₂, and in an earlier test by 38 in VN."}, "notes": ["The spectrum is that of independent particles, without local fields or spin–orbit coupling. The free electrons' damping isn't calculated, but taken as 0.1 eV. The transitions between bands are smeared by 0.1 eV, and their lifetimes, which would smooth peaks and dips, are left out.", "A reflectance is a flat surface's at normal incidence, and the colour is that of its mirror reflection in daylight. They and ε are means over polarisations. The film is free-standing and has that mean ε, and the sunlight is AM1.5G. The sphere is far smaller than the wavelength, and a value for a range is a mean over photon energy.", "The lowest plasmon is taken as the first energy at which ε₁ rises through zero with an ε₂ under 2, or under 5 if that zero is sharp. The strongest peak of energy loss can lie far higher. Over 8 eV ε₁ often grazes zero, so the plasmon can be many eV wide, and another zero could have counted. Its energy hasn't been tested against measurement."], "values": {"unscreened_plasma_energy_of_free_electrons_eV": 7.69, "least_unscreened_plasma_energy_over_polarisations_eV": 7.57, "polarisation_of_plasmon_and_onset": "none, as they are those of the mean ε", "lowest_plasmon_eV": 10.77, "interband_onset_eV": null, "reflectance_percent": {"450 nm": 55, "550 nm": 58, "633 nm": 57, "650 nm": 56}, "permittivity_at_633_nm": {"ε1": 5.7, "ε2": 29}, "interband_ε2": {"0.5 eV": 29, "0.75 eV": 27, "1 eV": 21, "1.25 eV": 19, "1.5 eV": 20, "2 eV": 28, "3 eV": 24, "5 eV": 27}, "colour_CIELAB": {"L*": 80, "a*": 0, "b*": 1, "C*": 1}, "sunlight_absorbed_by_an_opaque_piece_percent": 36, "daylight_through_a_10_nm_film_percent": 16, "width_of_hyperbolic_range_eV": 0.0, "absorption_of_a_small_sphere_in_water_um2_per_um3": {"400 to 700 nm": 9.5, "700 to 1350 nm": 5.1}, "mean_interband_ε2_from_800_to_2500_nm": 22}, "structure": {"cell": {"a": 3.159, "b": 4.468, "c": 8.937}, "sites": [["W", "4e", 0, 0.25, 0.1249], ["Mo", "4e", 0, 0.25, 0.625]], "relaxed_in": "r²SCAN", "starting_structure": "a calculated one from the Alexandria database"}, "ground_state": {"method": "r²SCAN", "program": "dft", "energy_above_hull_meV_per_atom": 0, "magnetic_order": "none"}, "notes_on_the_results": {"notes": ["The free electrons' plasma energy is 7.69 eV (7.7 along a, 7.6 along b and 7.8 along c). The mean ε₁ first rises through zero at 1.49 eV, but with an ε₂ of 22 that is too damped to count as a plasmon. The lowest zero that is sharp, or has little loss, is the plasmon at 10.77 eV.", "Up to 8 eV, the mean ε₂ of the transitions between bands has local peaks of 28 at 2.1 eV and 27 at 5.0 eV. It is already over 1 at 0.3 eV, the lowest energy that is looked at, so no onset is given. A clear window, in which it stays under 1 just above the plasmon, is looked for only where the plasmon lies under 5 eV.", "The absorption of a small sphere of it in water has no strong, clear peak between 0.5 and 5 eV, but rises to 20 μm² per μm³ by 5 eV. The sphere's plasmon needs ε₁ near −3.5 and a small ε₂.", "From 2.92 eV to 3.17 eV, ε₁ is negative for one polarisation and positive for another. But to count as hyperbolic it has to be larger in size than ε₂ in both, and no such range is 0.05 eV wide. Within that stretch it comes nearest at 3.00 eV, where ε is −0.24 + 24i along a, 1.2 + 24i along b and −0.53 + 24i along c."]}, "run_times": {"this_property": ["r²SCAN single point with independent-particle optics (4 atoms, 960 k-points, 40 empty bands): 14 min on 4 vCPUs (Intel Xeon)."]}}